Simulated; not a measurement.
{"title": "Infrared bands before and after a step. First ligand exchange, on hydroxylated monoclinic HfO₂(-111), with 2.3 terminal OH and 2.3 bridging OH per nm²: GaEt₃ binds at O–H and loses Et as C₂H₆", "sort": "first ligand exchange", "process": "Steps of this sort occur in a precursor's half-cycle of atomic layer deposition. These molecules and this surface are one of many combinations that were calculated for comparison, and need not be a working process.", "equation": "O–H* + GaEt₃ → O–GaEt₂* + C₂H₆", "notation": "A star marks what is bound to the surface. Et is ethyl.", "surface": "hydroxylated monoclinic HfO₂(-111), with 2.3 terminal OH and 2.3 bridging OH per nm²", "molecules": ["GaEt₃, triethylgallium (TEGa)", "C₂H₆, ethane"], "series": [{"series": "on several surfaces: GaEt₃ binds at X–H and loses Et as C₂H₆", "what_changes": "the surface", "here": "hydroxylated monoclinic HfO₂(-111), with 2.3 terminal OH and 2.3 bridging OH per nm²"}, {"series": "on hydroxylated monoclinic HfO₂(-111), with 2.3 terminal OH and 2.3 bridging OH per nm²: MEt₃ binds at O–H and loses Et as C₂H₆", "what_changes": "the central atom M", "here": "Ga"}, {"series": "on hydroxylated monoclinic HfO₂(-111), with 2.3 terminal OH and 2.3 bridging OH per nm²: GaL₃ binds at O–H and loses L as HL", "what_changes": "the ligand L", "here": "Et"}], "method": {"structures": "The slab was cut from the bulk crystal, with 3 trilayers, of which the lowest is held. Water was split on it, at places that were sought with the learned potential PET-MAD and ranked in r²SCAN+rVV10. Its back has the same ending, which is held too. The cell has r²SCAN+rVV10's own lattice constants. A terminal OH can lean over to bridge two Hf at almost no change of energy, so an adsorbate can move it. On the like face of ZrO₂ every OH is bridging. A learned potential (or in a few steps a rule) proposed the step's product, and r²SCAN+rVV10 in our DFT code relaxed it and the surface before the step. Lower forms may exist. The periodic cell is 11.87 by 12.09 Å at 114°, with about 10 Å of vacuum along z. For this record each method relaxed all but the 45 held atoms again, in that same cell, by our quasi-Newton optimiser on VASP's forces, to 0.015 eV/Å unless a doubt says otherwise.", "dft": "Plane-wave PAW DFT in VASP 6.6.1, with a cutoff of 520 eV, the Γ point alone, Gaussian smearing of 0.01 eV, a dipole correction, and no spin unless a note says so. A value is r²SCAN+rVV10's unless it names another method.", "vibrations": "Each method's force constants are from central differences of its forces, at ±0.03 Å, or ±0.015 Å for an H on C, N, O, F or another H. Only the atoms whose positions are listed move: the added and the reacting groups, some other groups whose bond to H the step stretches, shortens or turns, and some of the atoms that hold them. The others are held in place, and atoms that a translation of the slab relates share their constants.", "bands": "A band gathers nearby modes with one assignment, and gives their summed intensity and their mean wavenumber, weighted by the intensities of r²SCAN+rVV10's modes. Another method's modes, and those with every moving H replaced by D, are matched by overlap, and left out where that is poor. Modes under 300 cm⁻¹ aren't given, nor the slab's own, nor most that are dark because like groups move out of phase. A band's coupling is the kinetic energy that the held neighbours would have as free masses, as a share of its own. It's stated from 4%, where the band is less sure, and the band is left out from 8%, or from 30% for a ligand's own motion. Some that are given still lie among the slab's own phonons, and would mix with them.", "assignments": "Our code makes the assignments, by each bond's share of the potential energy and the bends' kinetic energies. Shares are rough for bends, and for bonds in a ring or a bridge, so a name with a share under half is unsure too. “On” lists a group's bonded neighbours, and a dash says nothing of a bond's order. Symmetric and antisymmetric compare a bridge's bonds to like atoms, and otherwise the like bonds of the atom that is named first. A skeletal bend changes the directions of the named atom's bonds to heavy atoms. Its share is scaled down above 1100 cm⁻¹, where such motion is mostly recoil. A group is called hydrogen-bonded if its H points towards a C, N, O or F within 2.2 Å, and weakly so within 2.6 Å. Those limits are 2.3 and 2.9 Å for a heavier chalcogen or halogen, and 1.8 and 2.05 Å for a hydride. A force constant is the Cartesian one between the bond's two atoms, along the bond, and not a valence one.", "intensities": "An intensity is the usual double-harmonic one, per mole of cells, for only the named directions of the field. The normal one is from the slope of the whole cell's dipole, so it includes the slab's screening, and is that for a field in the vacuum. That slope is found from the forces in fields of ±0.1 V/Å in PBEsol, and otherwise from the displacements. The in-plane one sums both directions, from PBEsol's Born charges by perturbation theory, with no dipole correction. These are rough on so few k-points, and what their sum misses zero by is taken off the slab's own heavy atoms. ", "anharmonicity": "“With anharmonicity” is an estimate for stretches of H, which takes each bond as a Morse oscillator whose exponent is from DFT's forces at ±0.06 Å, with one exponent for all of a carbon's H. It's rough for hydrogen-bonded groups."}, "known_errors": ["Against 27 measured bands of groups on oxides and nitrides, mostly as powders or films, r²SCAN+rVV10's wavenumbers (with anharmonicity for stretches of H, and otherwise harmonic) are a median 1.5% off, or 27 cm⁻¹, with 11 too high. 25 are within 6%, and the worst is 9% off. Of 24 differences of 20 cm⁻¹ or more between like bands, 19 have the right sign, and their median error is 60%. 2 more measured bands couldn't be matched with a calculated one. 1 hadn't finished, and couldn't turn the verdict. That missed our marks, which were a median of 2.5%, nine in ten within 6%, four signs in five, and differences to 50%.", "Intensities weren't checked on surfaces. In 21 measured bands of 8 small gases, r²SCAN+rVV10's are a median 18% off, and lie between 0.7 and 1.6 times the measured ones, which are themselves unsure by 10 to 20%.", "The former's intensities of over 10 km/mol changed by a median of under 1% (at most 87%).", "The former's intensities of over 10 km/mol changed by a median 3% (at most 25%).", "Wavenumbers are unscaled, and are for this one structure at rest, with its periodic images moving in phase. Overtones, Fermi resonances, line widths, temperature, other conformers and sites, and coupling to groups that are held are all left out."], "before_the_step": {"moving_atoms": "HfH₂O₂", "modes_given": "7 of 15", "bands": [{"assignment": "O–H stretch of OH on Hf", "at": "O121", "modes": 1, "harmonic_per_cm": {"r²SCAN+rVV10": 3809, "rev-vdW-DF2": 3684, "PBEsol": 3704}, "with_anharmonicity_per_cm": 3623, "harmonic_with_D_per_cm": 2772, "bond_Å": {"r²SCAN+rVV10": 0.961, "rev-vdW-DF2": 0.972, "PBEsol": 0.972}, "force_constant_eV_per_Å2": 49.7}, {"assignment": "O–H stretch of hydrogen-bonded OH on two Hf", "at": "O115", "modes": 1, "harmonic_per_cm": {"r²SCAN+rVV10": 3112, "rev-vdW-DF2": 2949, "PBEsol": 2687}, "with_anharmonicity_per_cm": 2813, "harmonic_with_D_per_cm": 2270, "bond_Å": {"r²SCAN+rVV10": 0.997, "rev-vdW-DF2": 1.012, "PBEsol": 1.03}, "force_constant_eV_per_Å2": 34.0, "hydrogen_bond": "1.73 Å from H to O"}, {"assignment": "bend of OH on two Hf", "at": "O115", "modes": 1, "harmonic_per_cm": {"r²SCAN+rVV10": 1088, "rev-vdW-DF2": 1080, "PBEsol": 1147}, "harmonic_with_D_per_cm": 789, "normal_intensity_km_per_mol": {"r²SCAN+rVV10": 0.4, "rev-vdW-DF2": 0.2, "PBEsol": 0.0}}, {"assignment": "bend of OH on two Hf", "at": "O115", "modes": 1, "harmonic_per_cm": {"r²SCAN+rVV10": 943, "rev-vdW-DF2": 947, "PBEsol": 1022}, "harmonic_with_D_per_cm": 686}, {"assignment": "bend of OH on Hf", "at": "O121", "modes": 1, "harmonic_per_cm": {"r²SCAN+rVV10": 689, "rev-vdW-DF2": 679, "PBEsol": 685}, "normal_intensity_km_per_mol": {"r²SCAN+rVV10": 26, "rev-vdW-DF2": 23, "PBEsol": 18}, "in_plane_intensity_km_per_mol": {"PBEsol": 86}}, {"assignment": "Hf–O stretch of OH on Hf", "at": "O121", "share_percent": 75, "mixed_with": "torsion of OH on Hf (19%)", "modes": 1, "harmonic_per_cm": {"r²SCAN+rVV10": 536, "PBEsol": 508}, "normal_intensity_km_per_mol": {"r²SCAN+rVV10": 2.7, "PBEsol": 29}, "bond_Å": {"r²SCAN+rVV10": 2.037, "rev-vdW-DF2": 2.05, "PBEsol": 2.049}, "force_constant_eV_per_Å2": 12.6}, {"assignment": "torsion of OH on Hf", "at": "O121", "share_percent": 62, "mixed_with": "Hf–O stretch of OH on Hf (24%)", "modes": 1, "harmonic_per_cm": {"r²SCAN+rVV10": 533, "PBEsol": 537}, "normal_intensity_km_per_mol": {"r²SCAN+rVV10": 61, "PBEsol": 39}, "in_plane_intensity_km_per_mol": {"PBEsol": 45}}], "strongest_left_out_for_their_coupling": ["antisymmetric Hf–O stretch of OH on two Hf", "symmetric Hf–O stretch of OH on two Hf"], "agreement": "rev-vdW-DF2's wavenumbers lie a mean 2.1% below r²SCAN+rVV10's, and it agrees on the order of 1 of 1 pair of bands 20 to 200 cm⁻¹ apart. PBEsol's wavenumbers lie a mean 1.1% below r²SCAN+rVV10's, and it agrees on the order of 3 of 3 pairs of bands 20 to 200 cm⁻¹ apart.", "positions_Å": "Hf97 -3.62 9.28 13.55; O115 -5.19 6.40 14.84; H118 -4.68 7.15 15.24; O121 -3.91 8.69 15.47; H124 -3.13 8.65 16.02"}, "after_the_step": {"moving_atoms": "GaHf₃C₄H₁₁O₂", "modes_given": "38 of 63", "bands": [{"assignment": "O–H stretch of hydrogen-bonded OH on Ga and Hf", "at": "O121", "modes": 1, "harmonic_per_cm": {"r²SCAN+rVV10": 3727, "rev-vdW-DF2": 3596, "PBEsol": 3589}, "with_anharmonicity_per_cm": 3536, "harmonic_with_D_per_cm": 2712, "normal_intensity_km_per_mol": {"r²SCAN+rVV10": 0.0, "rev-vdW-DF2": 0.0, "PBEsol": 0.3}, "bond_Å": {"r²SCAN+rVV10": 0.966, "rev-vdW-DF2": 0.977, "PBEsol": 0.979}, "force_constant_eV_per_Å2": 47.3, "hydrogen_bond": "2.13 Å from H to O"}, {"assignment": "antisymmetric C–H stretch of CH₃ on C", "at": "C128 C142", "modes": 3, "harmonic_per_cm": {"r²SCAN+rVV10": 3068, "rev-vdW-DF2": 2985, "PBEsol": 3004}, "range_per_cm": [3055, 3077], "with_anharmonicity_per_cm": 2936, "harmonic_with_D_per_cm": 2271, "normal_intensity_km_per_mol": {"r²SCAN+rVV10": 48, "rev-vdW-DF2": 41, "PBEsol": 29}, "in_plane_intensity_km_per_mol": {"PBEsol": 63}, "bond_Å": {"r²SCAN+rVV10": 1.095, "rev-vdW-DF2": 1.103, "PBEsol": 1.105}, "force_constant_eV_per_Å2": 29.3}, {"assignment": "antisymmetric C–H stretch of CH₂ on C and Ga", "at": "C143", "mixed_with": "antisymmetric C–H stretch of CH₃ on C (18%)", "modes": 1, "harmonic_per_cm": {"r²SCAN+rVV10": 3041, "rev-vdW-DF2": 2963, "PBEsol": 2983}, "with_anharmonicity_per_cm": 2907, "harmonic_with_D_per_cm": 2251, "normal_intensity_km_per_mol": {"r²SCAN+rVV10": 7.3, "rev-vdW-DF2": 3.8, "PBEsol": 0.4}, "in_plane_intensity_km_per_mol": {"PBEsol": 0.6}, "bond_Å": {"r²SCAN+rVV10": 1.096, "rev-vdW-DF2": 1.104, "PBEsol": 1.106}, "force_constant_eV_per_Å2": 29.2}, {"assignment": "C–H stretch of CH₃ on C", "at": "C128", "share_percent": 56, "mixed_with": "C–H stretch of CH₂ on C and Ga (42%)", "modes": 1, "harmonic_per_cm": {"r²SCAN+rVV10": 3039, "rev-vdW-DF2": 2958, "PBEsol": 2976}, "with_anharmonicity_per_cm": 2904, "harmonic_with_D_per_cm": 2240, "normal_intensity_km_per_mol": {"r²SCAN+rVV10": 26, "rev-vdW-DF2": 31, "PBEsol": 22}, "in_plane_intensity_km_per_mol": {"PBEsol": 6.6}, "bond_Å": {"r²SCAN+rVV10": 1.096, "rev-vdW-DF2": 1.104, "PBEsol": 1.106}, "force_constant_eV_per_Å2": 28.9}, {"assignment": "C–H stretch of CH₂ on C and Ga", "at": "C129", "share_percent": 56, "mixed_with": "C–H stretch of CH₃ on C (44%)", "modes": 1, "harmonic_per_cm": {"r²SCAN+rVV10": 3023, "rev-vdW-DF2": 2943, "PBEsol": 2962}, "with_anharmonicity_per_cm": 2888, "harmonic_with_D_per_cm": 2225, "normal_intensity_km_per_mol": {"r²SCAN+rVV10": 0.0, "rev-vdW-DF2": 0.1, "PBEsol": 0.6}, "in_plane_intensity_km_per_mol": {"PBEsol": 15}, "bond_Å": {"r²SCAN+rVV10": 1.097, "rev-vdW-DF2": 1.105, "PBEsol": 1.106}, "force_constant_eV_per_Å2": 29.3}, {"assignment": "symmetric C–H stretch of CH₂ on C and Ga", "at": "C143", "modes": 1, "harmonic_per_cm": {"r²SCAN+rVV10": 2998, "rev-vdW-DF2": 2925, "PBEsol": 2942}, "with_anharmonicity_per_cm": 2864, "harmonic_with_D_per_cm": 2179, "normal_intensity_km_per_mol": {"r²SCAN+rVV10": 0.5, "rev-vdW-DF2": 0.5, "PBEsol": 0.1}, "in_plane_intensity_km_per_mol": {"PBEsol": 28}, "bond_Å": {"r²SCAN+rVV10": 1.097, "rev-vdW-DF2": 1.105, "PBEsol": 1.106}, "force_constant_eV_per_Å2": 29.0}, {"assignment": "symmetric C–H stretch of CH₃ on C", "at": "C128 C142", "modes": 2, "harmonic_per_cm": {"r²SCAN+rVV10": 2972, "rev-vdW-DF2": 2899, "PBEsol": 2901}, "range_per_cm": [2961, 2993], "by_field_per_cm": {"normal": 2962, "in_plane": 2974}, "with_anharmonicity_per_cm": 2840, "harmonic_with_D_per_cm": 2140, "normal_intensity_km_per_mol": {"r²SCAN+rVV10": 27, "rev-vdW-DF2": 24, "PBEsol": 26}, "in_plane_intensity_km_per_mol": {"PBEsol": 120}, "bond_Å": {"r²SCAN+rVV10": 1.098, "rev-vdW-DF2": 1.106, "PBEsol": 1.108}, "force_constant_eV_per_Å2": 28.3}, {"assignment": "C–H stretch of CH₂ on C and Ga", "at": "C129", "modes": 1, "harmonic_per_cm": {"r²SCAN+rVV10": 2937, "rev-vdW-DF2": 2870, "PBEsol": 2876}, "with_anharmonicity_per_cm": 2800, "harmonic_with_D_per_cm": 2145, "normal_intensity_km_per_mol": {"r²SCAN+rVV10": 12, "rev-vdW-DF2": 11, "PBEsol": 9.8}, "in_plane_intensity_km_per_mol": {"PBEsol": 73}, "bond_Å": {"r²SCAN+rVV10": 1.104, "rev-vdW-DF2": 1.111, "PBEsol": 1.113}, "force_constant_eV_per_Å2": 27.0}, {"assignment": "antisymmetric deformation of CH₃ on C", "at": "C128 C142", "modes": 4, "harmonic_per_cm": {"r²SCAN+rVV10": 1484, "rev-vdW-DF2": 1438, "PBEsol": 1420}, "range_per_cm": [1466, 1492], "harmonic_with_D_per_cm": 1070, "normal_intensity_km_per_mol": {"r²SCAN+rVV10": 7.8, "rev-vdW-DF2": 8.1, "PBEsol": 9.8}, "in_plane_intensity_km_per_mol": {"PBEsol": 17}}, {"assignment": "scissor of CH₂ on C and Ga", "at": "C129 C143", "modes": 2, "harmonic_per_cm": {"r²SCAN+rVV10": 1439, "rev-vdW-DF2": 1397, "PBEsol": 1374}, "range_per_cm": [1436, 1442], "harmonic_with_D_per_cm": 1052, "normal_intensity_km_per_mol": {"r²SCAN+rVV10": 2.1, "rev-vdW-DF2": 1.9, "PBEsol": 2.7}, "in_plane_intensity_km_per_mol": {"PBEsol": 1.0}}, {"assignment": "umbrella of CH₃ on C", "at": "C128 C142", "modes": 2, "harmonic_per_cm": {"r²SCAN+rVV10": 1385, "rev-vdW-DF2": 1352, "PBEsol": 1332}, "range_per_cm": [1376, 1389], "normal_intensity_km_per_mol": {"r²SCAN+rVV10": 0.6, "rev-vdW-DF2": 0.5, "PBEsol": 0.4}, "in_plane_intensity_km_per_mol": {"PBEsol": 3.0}}, {"assignment": "twist of CH₂ on C and Ga", "at": "C143", "share_percent": 44, "mixed_with": "rock of CH₃ on C (40%)", "modes": 1, "harmonic_per_cm": {"r²SCAN+rVV10": 1253, "rev-vdW-DF2": 1216, "PBEsol": 1207}, "harmonic_with_D_per_cm": 974, "normal_intensity_km_per_mol": {"r²SCAN+rVV10": 0.4, "rev-vdW-DF2": 0.3, "PBEsol": 0.5}, "in_plane_intensity_km_per_mol": {"PBEsol": 1.3}}, {"assignment": "wag of CH₂ on C and Ga", "at": "C129 C143", "share_percent": 54, "mixed_with": "rock of CH₃ on C (37%)", "modes": 2, "harmonic_per_cm": {"r²SCAN+rVV10": 1217, "rev-vdW-DF2": 1185, "PBEsol": 1171}, "harmonic_with_D_per_cm": 1008, "normal_intensity_km_per_mol": {"r²SCAN+rVV10": 0.4, "rev-vdW-DF2": 0.3, "PBEsol": 0.3}, "in_plane_intensity_km_per_mol": {"PBEsol": 1.5}}, {"assignment": "twist of CH₂ on C and Ga", "at": "C129", "share_percent": 41, "mixed_with": "rock of CH₃ on C (38%)", "modes": 1, "harmonic_per_cm": {"r²SCAN+rVV10": 1212, "rev-vdW-DF2": 1181, "PBEsol": 1162}, "harmonic_with_D_per_cm": 946, "normal_intensity_km_per_mol": {"r²SCAN+rVV10": 0.3, "rev-vdW-DF2": 0.4, "PBEsol": 0.3}, "in_plane_intensity_km_per_mol": {"PBEsol": 2.4}}, {"assignment": "C–C stretch of CH₃ on C", "at": "C128 C142", "share_percent": 75, "modes": 2, "harmonic_per_cm": {"r²SCAN+rVV10": 1023, "rev-vdW-DF2": 1000, "PBEsol": 1020}, "range_per_cm": [1018, 1024], "harmonic_with_D_per_cm": 884, "normal_intensity_km_per_mol": {"r²SCAN+rVV10": 0.2, "rev-vdW-DF2": 0.1, "PBEsol": 0.3}, "in_plane_intensity_km_per_mol": {"PBEsol": 19}, "bond_Å": {"r²SCAN+rVV10": 1.53, "rev-vdW-DF2": 1.534, "PBEsol": 1.526}, "force_constant_eV_per_Å2": 17.9}, {"assignment": "bend of OH on Ga and Hf", "at": "O121", "share_percent": 37, "mixed_with": "rock of CH₃ on C (34%)", "modes": 1, "harmonic_per_cm": {"r²SCAN+rVV10": 952, "rev-vdW-DF2": 928, "PBEsol": 916}, "harmonic_with_D_per_cm": 709}, {"assignment": "rock of CH₃ on C", "at": "C128 C142", "share_percent": 43, "mixed_with": "twist of CH₂ on C and Ga (18%); bend of OH on Ga and Hf (15%)", "modes": 4, "harmonic_per_cm": {"r²SCAN+rVV10": 952, "rev-vdW-DF2": 929, "PBEsol": 923}, "range_per_cm": [907, 976], "harmonic_with_D_per_cm": 705}, {"assignment": "rock of CH₂ on C and Ga", "at": "C129 C143", "share_percent": 45, "modes": 3, "harmonic_per_cm": {"r²SCAN+rVV10": 647, "rev-vdW-DF2": 625, "PBEsol": 626}, "range_per_cm": [626, 674]}, {"assignment": "bend of OH on Ga and Hf", "at": "O121", "modes": 1, "harmonic_per_cm": {"r²SCAN+rVV10": 595, "rev-vdW-DF2": 576, "PBEsol": 593}, "harmonic_with_D_per_cm": 438}, {"assignment": "antisymmetric Ga–C stretch of CH₂ on C and Ga", "at": "C129 C143", "modes": 1, "harmonic_per_cm": {"r²SCAN+rVV10": 565, "rev-vdW-DF2": 548, "PBEsol": 555}, "harmonic_with_D_per_cm": 510, "bond_Å": {"r²SCAN+rVV10": 1.976, "rev-vdW-DF2": 1.985, "PBEsol": 1.97}, "force_constant_eV_per_Å2": 11.2}, {"assignment": "symmetric Ga–C stretch of CH₂ on C and Ga", "at": "C129 C143", "share_percent": 41, "coupling_percent": 5, "modes": 2, "harmonic_per_cm": {"r²SCAN+rVV10": 504, "rev-vdW-DF2": 486, "PBEsol": 493}, "range_per_cm": [498, 513], "by_field_per_cm": {"normal": 498, "in_plane": 504}, "harmonic_with_D_per_cm": 463, "bond_Å": {"r²SCAN+rVV10": 1.985, "rev-vdW-DF2": 1.994, "PBEsol": 1.98}, "force_constant_eV_per_Å2": 10.8}, {"assignment": "Hf–O stretch of OH on Ga and Hf", "at": "O121", "share_percent": 46, "mixed_with": "Ga–O stretch of OH on Ga and Hf (44%)", "coupling_percent": 6, "modes": 1, "harmonic_per_cm": {"r²SCAN+rVV10": 385, "rev-vdW-DF2": 368, "PBEsol": 376}, "harmonic_with_D_per_cm": 375, "bond_Å": {"r²SCAN+rVV10": 2.13, "rev-vdW-DF2": 2.139, "PBEsol": 2.124}, "force_constant_eV_per_Å2": 7.1}], "strongest_left_out_for_their_coupling": ["antisymmetric Hf–O stretch of O on Ga and two Hf", "skeletal bend at Ga on two C and two O"], "agreement": "rev-vdW-DF2's wavenumbers lie a mean 2.8% below r²SCAN+rVV10's, and it agrees on the order of 39 of 39 pairs of bands 20 to 200 cm⁻¹ apart. PBEsol's wavenumbers lie a mean 2.7% below r²SCAN+rVV10's, and it agrees on the order of 39 of 39 pairs of bands 20 to 200 cm⁻¹ apart."}, "difference_spectrum": {"about": "r²SCAN+rVV10's harmonic spectrum of the moving groups alone, after the step less before, for a field along the normal, with Gaussian lines 20 cm⁻¹ wide at half height. These are its largest peaks above 1150 cm⁻¹ that come from the bands given, each as the km/mol of one line of the same height. A band that only shifts makes a loss beside a gain, though one of the two can be too low or too weak to be listed. Gases aren't included. Nor are any groups that were held, whose intensities can change by as much or more, as an adsorbate screens or turns them.", "peaks": [{"per_cm": 3809, "mostly": "O–H stretch of OH on Hf"}, {"per_cm": 3112, "mostly": "O–H stretch of hydrogen-bonded OH on two Hf"}, {"per_cm": 3072, "gain": 39, "mostly": "antisymmetric C–H stretch of CH₃ on C"}, {"per_cm": 3040, "mostly": "C–H stretch of CH₃ on C"}, {"per_cm": 2995, "gain": 1.3, "mostly": "symmetric C–H stretch of CH₃ on C"}, {"per_cm": 2960, "gain": 27, "mostly": "symmetric C–H stretch of CH₃ on C"}, {"per_cm": 2940, "mostly": "C–H stretch of CH₂ on C and Ga"}, {"per_cm": 1490, "gain": 4.8, "mostly": "antisymmetric deformation of CH₃ on C"}, {"per_cm": 1470, "gain": 3.0, "mostly": "antisymmetric deformation of CH₃ on C"}, {"per_cm": 1441, "gain": 2.0, "mostly": "scissor of CH₂ on C and Ga"}], "held_groups": "By PBEsol's forces in fields of ±0.1 V/Å, and with each bond as a local mode, the held bonds' stretches' summed normal intensity goes from 104 to 73 km/mol for 4 O–H."}, "notes": ["One torsion of CH₃ on C after the step is left out, for its numerical noise."], "run_times": ["r²SCAN+rVV10 relaxation in VASP, after a rough warm-up in PBEsol, 3 runs (126 to 140 atoms): 1,362 to 7,788 s each on 32 vCPUs (AMD EPYC).", "r²SCAN+rVV10 force constants and dipole derivatives by finite differences in VASP, after a rough warm-up in PBEsol, 9 runs (126 to 140 atoms): 2,811 to 13,021 s each on 32 vCPUs (AMD EPYC, Intel Xeon).", "rev-vdW-DF2 relaxation in VASP, after a rough warm-up in PBEsol, 3 runs (126 to 140 atoms): 1,130 to 11,230 s each on 16 vCPUs (AMD EPYC).", "rev-vdW-DF2 force constants and dipole derivatives by finite differences in VASP, after a rough warm-up in PBEsol, 6 runs (126 to 140 atoms): 2,540 to 15,158 s each on 16 vCPUs (AMD EPYC).", "PBEsol relaxation in VASP, after a rough warm-up in PBEsol, 3 runs (126 to 140 atoms): 1,282 to 9,622 s each on 16 vCPUs (AMD EPYC, Intel Xeon).", "PBEsol force constants and dipole derivatives by finite differences in VASP, after a rough warm-up in PBEsol, 6 runs (126 to 140 atoms): 1,707 to 10,944 s each on 16 vCPUs (AMD EPYC).", "PBEsol Born charges by perturbation theory in VASP, after a rough warm-up in PBEsol, 2 runs (126 to 140 atoms): 8,009 to 9,593 s each on 16 vCPUs (AMD EPYC).", "PBEsol forces in two fields along the normal in VASP, after a rough warm-up in PBEsol, 2 runs (126 to 140 atoms): 695 to 973 s each on 16 vCPUs (AMD EPYC)."]}